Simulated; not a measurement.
{"material": "amorphous Ga₂O₃", "defect": "interstitial Na", "method": "These results are calculated by density functional theory, in the hybrid HSE06 unless a key names another functional. The film is modelled by 6 periodic cells, with no surface, which were chosen from 8 for a low energy and a wide gap. First the learned potential PET-MAD-S 1.6 quenched them from the melt at about 50 K/ps, with springs to keep hot anions from pairing. r²SCAN then aged each by keeping whichever of over 100 local disturbances lowered it, and r²SCAN+rVV10 relaxed it to zero stress. Plain r²SCAN then relaxed its atoms once more. Each site is a random hollow of a cell. The film only relaxes about the defect, and isn't melted or annealed with it, so an impurity that was there during growth may be bonded otherwise. The search can move the defect by a bond or more, and to another place at each charge. Our plane-wave PAW DFT code relaxed each charge at fixed volume and spin, first in r²SCAN (500 eV) from distorted starts and from the neighbouring charges' structures, and then in HSE06 (450 eV) from the best of those, at the k-point (¼, ¼, ¼), with Γ too for the band edges. Spin–orbit coupling and zero-point motion are left out. Charged cells have Kumagai and Oba's correction, and vertical levels that of Gake et al., both in our own code, with the film's dielectric constants from perturbation theory in r²SCAN, at Γ in one to three of its cells.", "known_error": "In our tests, mostly on vacancies, H and main-group guests in oxides and nitrides, a site's thermodynamic level in HSE06 moved by 0.05 eV in VASP at the same structures (root mean square), by 0.2 in a cell four times as large, and by 0.2 with 60% more starts, which moved a mean of six sites by 0.1. Most hardly moved, and a few by 1 eV or more. Those starts moved HSE06's vertical levels by 0.4 eV, and formation energies in both HSE06 and r²SCAN by 0.2, apart from two sites in Si₃N₄. Where we compared them, HSE06's gaps of such cells lay from about 1.5 eV under measured ones (SiO₂ and AlN) to about 1 over (Nb₂O₅), so whether a level near an edge is in a real film's gap isn't settled.", "check_against_measurements": "In HSE06, eleven vertical levels in amorphous oxides were 0.9 eV from measured absorption, photoemission and detrapping energies (root mean square), which misses our bar of 0.6, though an absorption also has the attraction that these leave out. The error in a change was 1.2 eV, against 2.1 for predicting none. HSE06's thermodynamic levels in two silicate glasses failed against redox potentials in melts: under 80% of pairs were in order, and changes were worse than predicting none. A melt compensates each charge and these cells don't, and the errors follow the defect's charge, by about 1 eV for each unit.", "definitions": "A level is the Fermi level at which two relaxed charges are equal in energy, whatever barrier lies between them. A vertical level keeps the atoms of its first charge, and has no attraction between electron and hole. Each method's edges are its own highest filled and lowest empty levels of the same cell with nothing added. They can be tail states, and they and the film's own traps can lie on the miscoordinated atoms that a fast quench leaves. U is the level at which a charge gains an electron less that at which it loses one. It is given only at sites where every carrier is on or beside the defect, and the spin on the Na changes in both steps with no bond between anions made or broken, so its mean needn't be the difference of the mean levels. A carrier counts as spread if under about half of it lies in a sphere of 15 atoms' volume. So small a cell can't hold a shallow, hydrogen-like state. A state with no unpaired electron is spin-restricted. Each method has its own state of each charge, which is the lowest that it found, except that one with a spread carrier has to be 0.7 eV lower to count, and one with a carrier trapped elsewhere 0.5 eV. Charges that weren't tried can be lower, as the film itself can trap further carriers. A bond is any contact within 0.45 Å of the covalent radii's sum that no third atom bridges at over 80°. Formation energies have the Fermi level at the method's own valence edge, and exchange atoms with bcc Na. They leave out what the glass itself gained, where undoing the defect shows a gain. If the Na held all the change, its formal valence would be the charge. An atom's spin or share is that in its Voronoi cell.", "charges_tried": ["+1", "0"], "site": "3 of 6", "place_angstrom": [10.71, 3.18, 4.35], "the_host_cells_atoms_by_number_of_bonds_in_r2scan": {"Ga": {"4": 22, "5": 18, "6": 2}, "O": {"2": 3, "3": 56, "4": 4}}, "structure_before_relaxing_made_from_the_r2scan_host": {"lattice_angstrom": [[10.806, -0.07, -0.035], [-0.07, 10.583, -0.112], [-0.035, -0.112, 10.745]], "positions_angstrom": {"Ga1": [9.25, 9.66, 7.67], "Ga2": [9.23, 6.94, 7.1], "Ga3": [9.33, 4.71, 9.43], "Ga4": [7.07, 9.95, 10.01], "Ga5": [5.19, 6.93, 9.35], "Ga6": [2.98, 9.05, 2.95], "Ga7": [3.52, 6.32, 3.69], "Ga8": [4.7, 2.98, 5.58], "Ga9": [5.3, 7.41, 1.64], "Ga10": [4.58, 8.32, 5.96], "Ga11": [6.98, 2.64, 0.25], "Ga12": [6.96, 1.22, 7.16], "Ga13": [1.47, 4.55, 2.58], "Ga14": [0.19, 9.32, 2.29], "Ga15": [6.44, 6.15, 4.71], "Ga16": [2.56, 6.43, 0.53], "Ga17": [10.35, 1.29, 6.19], "Ga18": [8.07, 5.56, 0.99], "Ga19": [10.37, 1.89, 3.12], "Ga20": [6.03, 4.12, 8.46], "Ga21": [1.74, 10.31, -0.12], "Ga22": [2.32, 7.9, 8.3], "Ga23": [1.24, 3.4, 8.19], "Ga24": [3.61, 5.46, 6.91], "Ga25": [7.68, 8.98, 5.11], "Ga26": [8.5, 3.92, 6.48], "Ga27": [1.06, 5.81, 5.72], "Ga28": [9.66, 6.29, 3.71], "Ga29": [7.96, 0.65, 2.39], "Ga30": [4.7, 3.48, 2.39], "Ga31": [4.65, 10.1, 8.8], "Ga32": [5.39, 0.29, 4.36], "Ga33": [8.11, 8.37, 2.28], "Ga34": [7.47, 3.68, 3.42], "Ga35": [2.36, 1.11, 4.75], "Ga36": [1.15, 9.05, 5.66], "Ga37": [2.24, 0.47, 7.78], "Ga38": [9.81, 0.41, 0.25], "Ga39": [1.0, 3.13, 0.18], "Ga40": [4.85, 0.37, 1.41], "Ga41": [10.54, 7.56, 10.1], "Ga42": [3.93, 2.06, 10.05], "O43": [7.3, 3.02, 7.6], "O44": [4.03, 2.16, 1.29], "O45": [7.8, 7.31, 4.15], "O46": [8.97, 5.25, 7.72], "O47": [2.43, 10.4, 5.97], "O48": [5.88, 9.41, 5.22], "O49": [7.6, 4.71, 5.08], "O50": [1.52, 7.55, 6.65], "O51": [6.42, -0.01, 8.35], "O52": [4.71, 4.01, 7.12], "O53": [0.65, 1.14, 10.65], "O54": [0.64, 2.98, 2.08], "O55": [6.47, 5.82, 8.82], "O56": [2.88, 5.59, 5.24], "O57": [3.67, 0.01, 10.57], "O58": [6.49, 3.72, 1.75], "O59": [2.41, 3.07, 9.69], "O60": [0.94, 1.73, 7.51], "O61": [1.57, 7.26, 9.98], "O62": [0.52, 1.32, 4.57], "O63": [8.13, 8.39, 6.76], "O64": [10.63, 9.95, 6.46], "O65": [3.3, 4.61, 2.74], "O66": [6.13, 0.89, 2.8], "O67": [9.85, 7.72, 2.46], "O68": [3.65, 0.28, 3.68], "O69": [5.66, 8.67, 9.78], "O70": [8.1, 9.8, 3.56], "O71": [9.49, 6.14, 10.61], "O72": [8.54, 1.73, 0.84], "O73": [4.73, 9.13, 1.98], "O74": [5.32, 6.62, 6.1], "O75": [4.41, 6.54, 0.26], "O76": [7.93, 4.1, 10.45], "O77": [6.15, 0.88, 0.12], "O78": [3.61, 6.48, 8.43], "O79": [10.01, 7.96, 8.4], "O80": [10.68, 3.52, 9.43], "O81": [7.88, 9.71, 0.99], "O82": [1.64, 4.89, 7.27], "O83": [8.57, 0.55, 6.6], "O84": [5.33, 6.34, 3.2], "O85": [2.98, 2.71, 5.21], "O86": [10.66, 9.24, 0.26], "O87": [1.43, 5.0, 0.78], "O88": [1.9, 9.82, 1.63], "O89": [10.09, 0.29, 2.22], "O90": [3.86, 1.15, 8.33], "O91": [1.13, 9.03, 3.87], "O92": [0.55, 5.44, 3.86], "O93": [7.11, 7.12, 1.27], "O94": [5.56, 3.56, 4.05], "O95": [5.72, 1.45, 5.79], "O96": [3.53, 8.1, 4.49], "O97": [8.68, 5.05, 2.66], "O98": [2.68, 7.2, 2.23], "O99": [8.57, 2.17, 3.53], "O100": [9.99, 3.09, 6.06], "O101": [3.92, 8.87, 7.59], "O102": [8.78, 10.36, 9.31], "O103": [1.69, 9.66, 8.81], "O104": [5.48, 3.07, 9.85], "O105": [10.1, 6.5, 5.55], "Na106": [10.71, 3.18, 4.35]}}, "gap_in_hse06_ev": 3.79, "gap_in_r2scan_ev": 2.62, "levels": [{"charges": "+1/0", "above_valence_edge_in_hse06_ev": null, "below_conduction_edge_in_hse06_ev": null, "notes_on_hse06": ["Here there is no value, as a carrier is spread over the cell at charge 0."]}], "states_in_hse06": [{"charge": "+1", "unpaired_electrons": 0, "lowest_of_the_charges_tried_at_fermi_levels": "throughout the gap", "formation_energy_in_r2scan_ev": -3.88, "correction_included_in_hse06_ev": 0.27, "bonds_of_the_added_Na": "O at 2.15, O at 2.24, O at 2.30, O at 2.31, O at 2.46, O at 2.63 Å", "unpaired_electrons_tried_in_either_method": [0], "starts": {"HSE06": 1, "r²SCAN": 6}, "largest_force_ev_per_angstrom": 0.014, "relaxed_positions_of_atoms_that_moved_over_0.15_angstrom": {"Ga15": [6.54, 6.28, 4.66], "Ga24": [4.05, 5.69, 6.81], "Ga25": [7.78, 9.2, 5.19], "Ga27": [1.13, 6.03, 5.83], "O74": [5.43, 6.75, 6.06], "O82": [1.19, 4.85, 7.22], "O83": [8.43, 0.35, 6.43], "O100": [9.76, 2.92, 5.95], "O105": [10.16, 6.65, 5.53], "Na106": [11.86, 3.4, 5.35]}}, {"charge": "0", "unpaired_electrons": 1, "carriers": "some spread over the cell", "bonds_of_the_added_Na": "O at 2.14, O at 2.23, O at 2.30, O at 2.32, O at 2.45, O at 2.63 Å", "atoms_with_most_spin": [{"atom": "Ga15", "spin": 0.02, "from_the_added_atom_angstrom": 6.1, "bonds": "O at 1.84, O at 1.86, O at 1.86, O at 1.88 Å"}], "unpaired_electrons_tried_in_either_method": [1], "starts": {"HSE06": 2, "r²SCAN": 13}, "largest_force_ev_per_angstrom": 0.012, "relaxed_positions_of_atoms_that_moved_over_0.15_angstrom": {"Ga15": [6.54, 6.28, 4.66], "Ga17": [10.25, 1.18, 6.17], "Ga24": [4.05, 5.69, 6.82], "Ga25": [7.78, 9.2, 5.19], "Ga27": [1.13, 6.04, 5.84], "O74": [5.43, 6.76, 6.07], "O82": [1.19, 4.85, 7.23], "O83": [8.43, 0.35, 6.42], "O100": [9.77, 2.92, 5.95], "O105": [10.16, 6.67, 5.54], "Na106": [11.86, 3.4, 5.36]}}]}